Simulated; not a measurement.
{"formula": "MnCr2IrO8", "space_group": "Cmmm", "property": "Bader charges", "method": {"name": "r²SCAN+U (U = 1.7 eV on Mn and 1 eV on Cr), with Bader's analysis of the density", "program": "our DFT code", "known_error": "In our tests on over 100 crystals, our DFT code's and VASP's mean charges of an element differed by 0.01 e in the median, and by about 0.3 e at most, in perchlorates, where our DFT code's match a calculation with all the electrons."}, "notes": ["Sites are numbered by element in the order of the structure's list, and are given only where an element's atoms differ by 0.05 e or more.", "A Bader charge is not an oxidation state: in a salt it's usually smaller, and in an alloy it also counts how the atoms share the space.", "Our own script averages the atoms' charges, and gives any maximum of the density on a bond between two like atoms of a non-metal or metalloid to those atoms.", "Electrons between the atoms, as in an electride, count as an atom's unless the density has a maximum there.", "The values leave out spin–orbit coupling.", "The remaining notes are on the crystal's structure and ground state.", "The magnetic orders were compared without spin–orbit coupling, which is strong on Ir, and can change which is lowest.", "r²SCAN+U can choose the wrong magnetic order, or give one to a crystal that really has none."], "caution": "The crystal's structure or ground state is in some doubt; see the notes after the results.", "structure": {"cell": {"a": 6.286, "b": 6.317, "c": 5.942}, "sites": [["Mn", "2a", 0, 0, 0], ["Cr", "4l", 0, 0.5, 0.2454], ["Ir", "2d", 0, 0, 0.5], ["O", "4g", 0.3035, 0, 0], ["O", "4h", 0.3072, 0, 0.5], ["O", "8n", 0, 0.1948, 0.2434]], "relaxed_in": "r²SCAN+U (U = 1.7 eV on Mn and 1 eV on Cr)", "starting_structure": "a calculated one from the Alexandria database"}, "values": {"mean_charges_e": {"Mn": 2.05, "Cr": 2.03, "Ir": 2.06, "O": -1.02}, "charges_of_unlike_sites_e": {"O1": -1.06, "O2": -1.03, "O3": -1.0}, "mean_basin_volumes_Å3": {"Mn": 6.7, "Cr": 7.1, "Ir": 11.2, "O": 10.7}}, "ground_state": {"method": "r²SCAN+U", "program": "our DFT code", "energy_above_hull_meV_per_atom": 5, "magnetic_order": "ferrimagnetic", "kind_of_order_is_decided_in_this_method": false}, "notes_on_the_results": {"notes": ["The remaining notes are on the crystal's structure and ground state.", "The magnetic order is undecided, since the lowest states are too close to rank with confidence.", "The crystal comes out as a metal with its U, which suits insulators: a U favours moments, and an order of charges or orbitals that would open a gap can be missed."]}, "run_times": {"this_property": ["Our DFT code, r²SCAN+U single point with Bader charges (12 atoms, 720 k-points, spin-polarised): 38 s on 16 vCPUs (AMD EPYC)."]}}